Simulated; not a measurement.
{"formula": "LiTlNd2Mo4O16", "space_group": "C2/c", "property": "point defect", "of": {"defect": "Mg on Li's site"}, "method": {"name": "r²SCAN supercell at one k-point, searched from several starting structures in PBEsol, corrected for its size, and set against HSE06's band edges", "program": "VASP 6.6.1, with our DFT code for the band edges and the permittivity, and pydefect 0.10.1 for the correction"}, "notes": ["Charges from +1 to −1 were calculated, in a supercell of 144 atoms whose images lie 10.3 Å apart. There, at one mean-value k-point, away from Γ, VASP relaxed eleven defect structures with PBEsol, and then, with r²SCAN, the best at each charge that the defect held. A relaxation stops, often at its first step in the second functional, once it is predicted to gain under 4 meV more in the first or 8 meV in the second, and that gain is counted. One that runs out of steps may have up to 50 meV left. The size correction (after Kumagai and Oba) uses a static permittivity of 11.8 to 16.1 by axis.", "Only the nearest neighbours are listed, so longer bonds may be left out.", "The remaining notes are on the crystal's structure and ground state.", "Nd is calculated as trivalent, with its 4f electrons held in the core, so their moment and levels are left out. Its PAW file is pslibrary's, regenerated with an added f projector that was set by agreement with VASP.", "The gap in r²SCAN is usually too narrow, but the 4f levels that are left out, above all Pr's and Tb's, can really lie inside a wide gap, and make the real one narrower still.", "The ground state's values with spin–orbit coupling are our DFT code's without it, plus the changes that VASP finds in r²SCAN, since our DFT code can't add it with our PAW files that hold 4f electrons in the core."], "caution": "Some of these results are doubtful; see the notes after them.", "values": {"stable_charges": null, "transition_levels": null, "formation_energy_with_fermi_level_at_valence_band_top_eV": null, "formation_energy_with_fermi_level_in_mid_gap_eV": null}, "structure": {"cell": {"a": 5.331, "b": 12.956, "c": 19.656, "beta": 93.43}, "sites": [["Li", "4e", 0, 0.1848, 0.25], ["Tl", "4e", 0, 0.4649, 0.25], ["Nd", "8f", -0.0001, 0.3536, 0.0337], ["Mo", "8f", 0.0127, 0.2474, 0.6495], ["Mo", "8f", 0.0168, 0.0621, 0.0929], ["O", "8f", 0.1024, 0.0936, 0.3298], ["O", "8f", 0.1263, 0.3635, 0.8296], ["O", "8f", 0.1509, 0.1658, 0.0431], ["O", "8f", 0.1704, 0.2611, 0.5694], ["O", "8f", 0.2222, 0.044, 0.6022], ["O", "8f", 0.231, 0.2119, 0.715], ["O", "8f", 0.235, 0.1561, 0.8651], ["O", "8f", 0.2452, 0.4802, 0.5401]], "relaxed_in": "r²SCAN", "starting_structure": "a calculated one from the Materials Project"}, "ground_state": {"method": "r²SCAN", "program": "our DFT code", "energy_above_hull_meV_per_atom": 0, "magnetic_order_without_4f_moments": "none"}, "notes_on_the_results": {"notes": ["The band edges are HSE06's, by our DFT code, 3.8 eV apart. Aligned by the mean electrostatic potential, HSE06's valence-band top lies 0.39 eV below r²SCAN's, and its conduction-band bottom 0.38 eV above r²SCAN's, whose gap is 3.05 eV with the supercell's settings. These values leave out spin–orbit coupling, which hardly changes the ground state's gap. The 4f electrons of Nd are held in the core, so any band edge, level or trapping that they would bring is left out. Unless it is said below, a deep level stays put while those edges move, so its depth changes by that edge's shift.", "The defect's levels aren't settled, since at a charge of 0 a run didn't finish or didn't settle.", "The study goes on without counting those runs of the defect, so none of the numbers below is settled. As the Fermi level rises through the gap, the defect's charge goes from +1 to 0. (+1/0) lies 2.66 eV above the valence-band top and 1.16 eV below the conduction-band bottom: its electron traps itself on a single Mo (one with 4 O neighbours). That comes from the closed shell's own orbital, counted from the band edge, which avoids the self-interaction that spreads such a carrier. This level moves with that edge, so HSE06's shift is no part of its depth.", "At a charge of +1, it has 5 O at 2.00 to 2.11 Å, where Li had 4 O at 2.01 to 2.05 Å, and lies 0.3 Å off the site. At a charge of 0 the defect has the trapped electron. 68% of its orbital is on one Mo, with 16% in all on two O nearby. The Mo's 4 bonds to O, of 1.75 to 1.81 Å, lengthen by between 0.04 and 0.08 Å. Farther out, one Tl at 4.23 Å moves most, by 0.23 Å inwards.", "Formation energy, not settled: −0.54 eV with the Fermi level in mid-gap (−2.45 eV at the valence-band top and 0.21 eV at the conduction-band bottom), under the conditions of growth that favour the defect most, with chemical potentials, counted from the elements at 0 K, of −3.56 eV for Mg and −2.50 eV for Li, in equilibrium with solid Nd₂Mo₃O₁₂ from the Materials Project, solid TlNdMo₂O₈ from the Materials Project, solid Mg₂Mo₃O₈ from our own calculations, solid MgMoO₄ from the Materials Project and solid Nd₂MoO₆ from the Materials Project. Where the energy is below zero, the defect would form until it had moved the Fermi level.", "At a charge of 0 the defect can capture a hole from the valence-band top, which frees 2.66 eV. Its luminescence isn't settled, since its levels aren't, so these numbers are only for information. The atoms then move, by 5.5 amu^½ Å in mass-weighted distance, and give 0.91 eV to phonons, so the emission peaks at 1.75 eV. Of that relaxation, 0.17 eV is the correction for the cell's size, mostly for the ions' polarisation beyond it. The motion and its forces are only those within the cell. By the forces that set off that motion, the phonons' mean energy is 80 meV, and so the Huang–Rhys factor is 11. That makes the band 0.63 eV wide at half its height in the cold, and 0.66 eV at 300 K. The two states' parabolas cross 0.84 eV up, which is the classical barrier to capture without light. Any error in HSE06's gap passes into these energies.", "At a charge of −1 the extra electrons spread widely from each of the search's usual starting structures that settled in PBEsol, whose conduction band lies too low. A DX centre isn't ruled out."], "on_the_method": {"known_error": "Twenty donors' levels were 0.15 eV from measured ones on average, but the seven deeper than 0.1 eV were 0.4 off and the worst 1.4; formation energies were 0.5 eV off for Schottky and Frenkel pairs, nearly all in halides, and a like calculation of neutral oxygen vacancies was 0.8 eV off."}}, "run_times": {"this_property": ["Our DFT code, r²SCAN single point, 2 runs (48 atoms): 14 s (20 k-points) and 26 s (75 k-points) on 16 vCPUs (Intel Xeon).", "Our DFT code, HSE06 single point with band energies (48 atoms, 12 k-points, bands at 2 k-points): 4.5 min on 32 vCPUs (Intel Xeon).", "Our DFT code, r²SCAN single point with band energies (48 atoms, 45 k-points, bands at 4 k-points): 31 s on 16 vCPUs (Intel Xeon).", "Our DFT code, r²SCAN DFPT Γ-point phonons, permittivity and Born charges with their ground state (48 atoms, 20 k-points, 72-point k-mesh for the field's response in a reduced basis): 1.8 h on 16 vCPUs (Intel Xeon).", "pydefect, finite-size charge corrections, 21 runs: 2 to 9 s each on 4 vCPUs, summing to 76 s.", "Its runs, timed or not, include those on the perfect crystal, and any on an element, but not those behind its hull of competing phases."]}}